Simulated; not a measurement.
{"formula": "CaEuTe2", "space_group": "R-3m", "property": "magnetic ground state among collinear orders", "method": {"name": "r²SCAN+rVV10", "program": "dft", "known_error": "On compounds whose moments are Eu's in our tests, it told rightly whether a magnet has a net moment or is an antiferromagnet in 40 of 65, gave a net moment to 25 of the 51 antiferromagnets, and gave moments to all 6 that have no magnetic order. Its competing phases and elements may have used any of our builds. Put on one zero, their energies agreed within 0.13 meV per atom in nine of ten, but about one magnetic run in fifty ended in another state."}, "notes": ["The moments are spins alone, and a site's is that within a sphere whose radius is about 0.4 of its atom's shortest bond.", "The values with spin–orbit coupling rest on a further run, with no atom moved and the spins started along c. All the others leave it out.", "The polarisation is averaged over about 0.1 eV.", "r²SCAN can make the volume of a compound of divalent Eu 5% too small."], "caution": "Some of these results are doubtful; see the notes after them.", "structure": {"cell": {"a": 4.55, "c": 22.297}, "sites": [["Ca", "3a", 0, 0, 0], ["Eu", "3b", 0, 0, 0.5], ["Te", "6c", 0, 0, 0.2526]], "relaxed_in": "r²SCAN+rVV10", "starting_structure": "a calculated one from the Alexandria database"}, "values": {"magnetic_order": "ferromagnetic", "kind_of_order_is_decided_in_this_method": false, "net_moment_μB_per_formula_unit": 7.0, "magnetisation_T": 0.61, "site_moments_μB": {"Eu": 6.9, "Te": -0.03}, "spin_polarisation_at_fermi_level_percent": 100, "whole_band_gap_of_the_insulating_spin_eV": 1.9, "with_spin_orbit": {"sizes_of_spin_moments_μB": {"Eu": 6.87}, "net_spin_moment_μB_per_formula_unit": 6.98}, "without_it_on_the_same_k_points": {"sizes_of_spin_moments_μB": {"Eu": 6.9}, "net_spin_moment_μB_per_formula_unit": 7.0}, "list_of_orders": [{"order": "parallel spins", "energy_meV_per_magnetic_atom": 0}, {"order": "spins opposed in none of the Eu–Eu pairs at 4.55 Å and all at 7.88 Å", "energy_meV_per_magnetic_atom": 1.7}, {"order": "spins opposed in 2/3 of the Eu–Eu pairs at 4.55 Å and 2/3 at 7.88 Å", "energy_meV_per_magnetic_atom": 9.2}, {"order": "spins opposed in 2/3 of the Eu–Eu pairs at 4.55 Å and half at 7.88 Å", "energy_meV_per_magnetic_atom": 9.3}]}, "ground_state": {"method": "r²SCAN+rVV10", "program": "dft", "energy_above_hull_meV_per_atom": 7}, "notes_on_the_results": {"notes": ["By their coarse meshes of k-points, the list's energies can be several meV off.", "The magnetic order is undecided, since the lowest states are too close to rank with confidence. One of them has opposed spins and no net moment, and the values are for another.", "This is the lowest state found from nine collinear starts. The list's distances and energies, per Eu, are from rougher runs with fewer k-points, on the structure relaxed from parallel spins. With the full k-points, and relaxed only where that promised a gain, the best other state lies 1.5 meV per Eu higher. The list leaves out further states, from +9.5 up.", "It is a half-metal, with its gap in the minority spin. r²SCAN puts europium's filled 4f states too high, which often closes a gap, and then makes its magnetic order and spin polarisation unreliable. In that functional the crystal's electrons nearly fill whole bands, so the real one may well be a semiconductor.", "Spin–orbit coupling takes the ground state's density of states at the Fermi level from 0.11 to 1.06 per eV per atom. So large a change may come from a sharp peak, and is then unreliable.", "r²SCAN+rVV10 can choose the wrong magnetic order in a metal."]}}